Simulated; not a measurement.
{"formula": "Sr3Cu3(PO4)4", "space_group": "C2/c", "property": "Bader charges", "method": {"name": "r²SCAN+U (U = 3 eV on Cu), with Bader's analysis of the density", "program": "our DFT code", "known_error": "In our tests on over 100 crystals, our DFT code's and VASP's mean charges of an element differed by 0.01 e in the median, and by about 0.3 e at most, in perchlorates, where our DFT code's match a calculation with all the electrons."}, "notes": ["Sites are numbered by element in the order of the structure's list, and are given only where an element's atoms differ by 0.05 e or more.", "A Bader charge is not an oxidation state: in a salt it's usually smaller, and in an alloy it also counts how the atoms share the space.", "Our own script averages the atoms' charges, and gives any maximum of the density on a bond between two like atoms of a non-metal or metalloid to those atoms.", "The remaining notes are on the crystal's structure and ground state.", "In our tests on ten oxides and oxychlorides of divalent Cu, the gap in r²SCAN with a U missed measured ones by 0.4 eV on average, and was from 1.0 too narrow to 0.4 too wide.", "r²SCAN+U can choose the wrong magnetic order, or give one to a crystal that really has none."], "structure": {"cell": {"a": 18.127, "b": 4.92, "c": 17.339, "beta": 117.19}, "sites": [["Sr", "4e", 0, 0.2173, 0.25], ["Sr", "8f", 0.1521, 0.193, 0.1383], ["Cu", "4c", 0.25, 0.25, 0], ["Cu", "8f", 0.1007, 0.2343, 0.4698], ["P", "8f", 0.0177, 0.2999, 0.6012], ["P", "8f", 0.2197, 0.2439, 0.3806], ["O", "8f", 0.0072, 0.3886, 0.1133], ["O", "8f", 0.0476, 0.1519, 0.6873], ["O", "8f", 0.0639, 0.1917, 0.9697], ["O", "8f", 0.0907, 0.2846, 0.5767], ["O", "8f", 0.135, 0.289, 0.3785], ["O", "8f", 0.2149, 0.0716, 0.5451], ["O", "8f", 0.2185, 0.3229, 0.2958], ["O", "8f", 0.2489, 0.0535, 0.9044]], "relaxed_in": "r²SCAN+U (U = 3 eV on Cu)", "starting_structure": "a calculated one from the Materials Project"}, "values": {"mean_charges_e": {"Sr": 1.7, "Cu": 1.3, "P": 3.87, "O": -1.53}, "charges_of_unlike_sites_e": {"O1": -1.51, "O2": -1.58, "O3": -1.56, "O4": -1.52, "O5": -1.52, "O6": -1.46, "O7": -1.57, "O8": -1.5}, "mean_basin_volumes_Å3": {"Sr": 17.2, "Cu": 10.3, "P": 2.8, "O": 15.5}}, "ground_state": {"method": "r²SCAN+U", "program": "our DFT code", "energy_above_hull_meV_per_atom": 0, "magnetic_order": "antiferromagnetic"}, "run_times": {"this_property": ["Our DFT code, r²SCAN+U single point with Bader charges (104 atoms, 32 k-points, spin-polarised): 9.9 min on 16 vCPUs (AMD EPYC)."]}}